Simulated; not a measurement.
{"formula": "V2NiAu", "space_group": "P4/mmm", "property": "relaxed structure and formation energy", "method": {"name": "r²SCAN", "program": "our DFT code", "known_error": "On magnetic metals in our tests, it missed measured formation enthalpies by 0.08 eV per atom and volumes by 2% on average. Its competing phases and elements may have used any of our builds. Put on one zero, their energies agreed within 0.13 meV per atom in nine of ten, but about one magnetic run in fifty ended in another state."}, "notes": ["A learned potential took the relaxation's first steps, and DFT finished it. No distortion of lower symmetry was looked for, except any that an order of spins or orbitals brings, so the crystal may be unstable against one.", "The values with spin–orbit coupling rest on a further run, with no atom moved and the spins started along c. All the others leave it out. In our tests on six compounds, our DFT code and VASP differed by 0.01 eV per atom on average in the coupling's effect on the formation energy.", "The hull is built from a list of measured and predicted phases of these elements, in the same method. Most of those were relaxed by a learned potential and then loosely by DFT, which in a few left the potential's cell as it was.", "In our tests the cohesive energies of 22 transition metals missed by 0.4 eV per atom on average, and a compound carries its elements' errors in proportion.", "The states at the Fermi level are averaged over about 0.1 eV.", "The formation energy is relative to bcc V, ferromagnetic fcc Ni and fcc Au.", "Our list of phases has no other structure of this formula, so none was compared.", "r²SCAN can give a metal moments that are too large, or that the real one lacks, and can choose the wrong order."], "values": {"formation_energy_eV_per_atom": -0.107, "energy_above_hull_meV_per_atom": 75, "cohesive_energy_eV_per_atom": 4.46, "band_gap_eV": 0.0, "states_at_fermi_level_per_eV_per_atom": 0.95, "unenhanced_sommerfeld_coefficient_mJ_per_K2_per_mol_of_atoms": 2.24, "density_g_per_cm3": 10.88, "volume_Å3_per_atom": 13.64, "magnetic_order": "antiferromagnetic", "kind_of_order_is_decided_in_this_method": true, "net_moment_μB_per_formula_unit": 0.0, "formation_energy_with_spin_orbit_eV_per_atom": -0.138, "band_gap_with_spin_orbit_eV": 0.0, "states_at_fermi_level_with_spin_orbit_per_eV_per_atom": 0.96, "dimensions_of_bonding": 3, "is_polar": false, "nearest_neighbours_Å": {"Ni–Au": 2.61, "V–V": 2.61}, "neighbours": {"V": "4 V at 2.61 Å, 4 Ni at 2.73 Å and 4 Au at 2.73 Å [cuboctahedron]", "Ni": "4 Au at 2.61 Å and 8 V at 2.73 Å [cuboctahedron]", "Au": "4 Ni at 2.61 Å and 8 V at 2.73 Å [cuboctahedron]"}, "shortest_distances_of_other_pairs_Å": {"Ni–Ni": 3.69, "Au–Au": 3.69}, "lowest_mixture_of_other_formulas": [{"formula": "V3Ni2", "space_group": "P2/m", "share_of_atoms": 0.625, "formation_energy_eV_per_atom": -0.192, "structure_is_from": "the Materials Project"}, {"formula": "VAu2", "space_group": "Immm", "share_of_atoms": 0.375, "formation_energy_eV_per_atom": -0.168, "structure_is_from": "the Materials Project"}], "energy_above_that_mixture_meV_per_atom": 75}, "structure": {"cell": {"a": 3.686, "c": 4.016}, "sites": [["V", "2e", 0, 0.5, 0.5], ["Ni", "1a", 0, 0, 0], ["Au", "1c", 0.5, 0.5, 0]], "relaxed_in": "r²SCAN", "before_relaxation": {"source": "a calculated one from the Alexandria database", "space_group": "P4/mmm", "cell": {"a": 3.686, "c": 4.026}, "sites": [["V", "2e", 0, 0.5, 0.5], ["Ni", "1a", 0, 0, 0], ["Au", "1c", 0.5, 0.5, 0]]}}, "run_times": {"relaxation_and_ground_state": ["The learned potential PET-OMat, first guess at the structure, which DFT may not use (4 atoms): 10 s on 4 vCPUs (AMD EPYC).", "Our DFT code, r²SCAN single point, 11 runs: from 5 s (4 atoms, 810 k-points, light settings) to 53 s (8 atoms, 432 k-points, spin-polarised, light settings) on 4 vCPUs, summing to 3.1 min.", "Our DFT code, r²SCAN single point (16 atoms, 256 k-points, spin-polarised, light settings): 11 s on 16 vCPUs (AMD EPYC).", "Our DFT code, r²SCAN relaxation, 3 runs (4 atoms, 686 k-points, 6 steps): from 19 s to 20 s (both of those: spin-polarised) on 4 vCPUs, summing to 59 s.", "Our DFT code, r²SCAN relaxation, 6 runs: from 11 s (4 atoms, 3,920 k-points, 6 steps) to 31 s (4 atoms, 3,718 k-points, spin-polarised, 5 steps) on 16 vCPUs (AMD EPYC), summing to 1.8 min.", "Our DFT code, r²SCAN single point with band energies (4 atoms, 3,718 k-points, bands at 618 k-points, spin-polarised): 12 s on 16 vCPUs (AMD EPYC).", "Our DFT code, r²SCAN single point with density of states (4 atoms, 2,662 k-points, spin-polarised): 13 s on 16 vCPUs (AMD EPYC).", "Our DFT code, r²SCAN+SOC single point with density of states (4 atoms, 2,662 k-points): 36 s on 16 vCPUs (AMD EPYC).", "Together these used 65 vCPU-minutes."]}}